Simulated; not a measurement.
{"defect": "a dangling bond on Ga, backed by three N", "passivant": "OH", "place": "0.6 Å into the Al₀.₂₅Ga₀.₇₅N from interface 1, the metal face, (0001), of Al₀.₂₅Ga₀.₇₅N under SiO₂", "stack": "SiO₂ on the polar faces of Al₀.₂₅Ga₀.₇₅N", "series": ["one dangling bond's passivants (at H156, a dangling bond on Ga, backed by three N) in a stack of SiO₂ on the polar faces of Al₀.₂₅Ga₀.₇₅N, by the passivant", "OH on the dangling bonds in a stack of SiO₂ on the polar faces of Al₀.₂₅Ga₀.₇₅N"], "model": "The clean cell has 266 atoms and is 11.5 × 11.5 Å in the plane. It repeats 12 Å of Al₀.₂₅Ga₀.₇₅N and 13 Å of amorphous SiO₂, with no vacuum. In the plane the Al₀.₂₅Ga₀.₇₅N has r²SCAN's lattice constant of GaN (a = 3.184 Å). About a quarter of each plane's cations are Al, at random, but its band edges are an ordered alloy's. The film is one small, fully bonded network of about 2.3 g/cm³, which stands in for the glass. Interface 1 has nine Ga–O and three Al–O bonds to the film. Interface 2 has seven N–Si and four N–Ga bonds to the film, with four Ga atoms in the film beside it. Both faces' bonding was chosen by counting electrons, to fill every bond and to offset the crystal's polarisation. The cell has one threefold Al atom and three threefold O atoms. The cell began with the bonds of a model of SiO₂ on the polar faces of GaN. That is one of 48 networks that were annealed by switching bonds under a model of springs, with six H atoms on chosen sorts of site. The learned potential PET-MAD relaxed the lowest, and r²SCAN chose among eight for a low energy, a clean gap, a small field in the channel and a usual density. The cell was aged until 47 anneals and pushes with PET-MAD proposed nothing that r²SCAN put 0.01 eV lower. r²SCAN then relaxed its atoms and its period. A real interface has many local structures, and this is only one.", "method": "Plane-wave PAW DFT in our DFT code, with waves that fade out about a cutoff of 510 eV and end at 561, the one k-point (¼, ¼, ¼) and 0.01 eV of Gaussian smearing. The meta-GGA r²SCAN and the screened hybrid HSE06 each relaxed all the atoms, at a fixed lattice. The learned potential PET-MAD, which knows no charge, relaxed 12 starts of the bare defect and 58 with the passivant, and proposed their forms. Rough neutral single points, and then the relaxed states' orbitals, suggested which charges could be stable with the Fermi level between about -1.0 and 5.3 eV on HSE06's scale below. No charge past ±4 was tried, nor past ±2 in a cell that differs from the clean one only by an O atom or an added H. r²SCAN relaxed the likeliest forms, and any that were built by rule, with the charge +1, 0 or −1 when bare and +2, +1 or 0 with the passivant. In each charge that the passivated one held, it also relaxed any new form among the lowest two that another learned potential found from those forms and 32 or more distortions. For the passivated defect that search had two rounds, whose starts and forms are counted together, repeats included. The second had more and other distortions, and handed up to twice as many forms to r²SCAN. HSE06 relaxed the lowest of them, and further starts. Each charge's lowest state was then solved again with a free spin and a search for lower electronic states. A charge counts only if it stays at the defect, and its periodic images are removed by this study's own solution of Komsa and Pasquarello's model for layered dielectrics. The single points are only of the charges that HSE06 holds. So small a cell can't show a shallow level. A layer's band edges are calculated apart, in the same functional on a k-mesh, and lined up by the potential at its inner atoms. They are the bulk material's, and lack a thin layer's confinement, though a monolayer's are those of the lone sheet. A crystal's have r²SCAN's shift from spin–orbit coupling, which nothing else has, and a glass's lie in the tails of its bands. No energy has vibrations or temperature.", "known_errors": "Against 10 measured activation energies of H₂'s reaction with dangling bonds and of the H's loss, with zero-point terms, HSE06 was 0.35 eV off on average (16% of their size). That missed our marks, but beat predicting no change between like cases. The others' mean misses were: HISS 0.36 eV (17%), r²SCAN 0.39 eV (18%). At the Si and Ge of a channel, its barriers counted from H₂ in the gas were on average 0.33 eV too low (21%), and its energies to free an H atom 0.48 eV too high (18%). Some of the measured barriers count from H₂ dissolved in the oxide, which could move that first error by 0.1 eV (6%) either way. Those are all in Si, SiGe, SiC or SiO₂, and no other material's, passivant's or step's energy was checked. r²SCAN's anharmonic X–H stretches were on average 2.6% from 12 measured ones, some of them on free surfaces. That failed our check, as it did no better between like cases than predicting no change. Against 10 measured levels of dangling bonds at Si and SiC under SiO₂, HSE06 was 0.58 eV off on average (28% of the gap). That failed our check, as it did no better between like cases than predicting no change. On Si its +1/0 levels were on average 0.31 eV too low (28%), and its 0/−1 levels 0.13 eV too high (12%). On the hollow site, which was tried afterwards, its +1/0 level was 0.43 eV too low (13%), and its 0/−1 level 0.92 eV too high (28%). Against 46 measured levels of main-group defects in bulk crystals, placed in the middle of such stacks' channels, HSE06 gave a value for 43, and was 0.13 eV off on average (7% of the gap). That missed our marks, but beat predicting no change between like cases. Against 24 measured levels of transition metals placed likewise, HSE06 was 0.18 eV off on average (13% of the gap). That passed our check. Against 9 measured levels in insulators, which are less surely assigned, HSE06 gave a value for 7, and was 0.54 eV off on average (8% of the insulator's calculated gap), mostly too low. That missed our marks, but beat predicting no change between like cases. Against 36 measured valence offsets at insulators, HSE06 was 0.73 eV off on average (36% of their size), mostly too low. That missed our marks, but beat predicting no change between like cases. HSE06's isotropic hyperfine couplings were a median of 22% from 9 measured ones. That missed our marks, but beat predicting no change between like cases. This stack's HSE06 barrier for holes from Al₀.₂₅Ga₀.₇₅N into amorphous SiO₂, at its (0001) face, is 2.27 eV (70%) under one laboratory's measurement. A 4×4 k-mesh moved r²SCAN's formation energies of seven defects by up to 0.03 eV (about 1%) in a stack on Si that is 12 Å wide, and a Si vacancy's by 0.18 eV (about 5%) in one of 11 Å. The search for forms had one round unless the method says two, and it can miss a lower one, above all in a glass. After one round, a harder search put some charge over 0.1 eV lower in r²SCAN in 18 of 70 random defects, by 0.55 eV on average (19% of those formation energies) and up to 1.3. After two, a third round did so in 8 of 50 others, by 0.47 eV on average (23% of those formation energies) and up to 1.0. A state with fewer than two unpaired electrons had our DFT code's light search for lower electronic states, and its standard one lowered none of 180 such states. In 139 defects, VASP's r²SCAN levels on the same structures differed by 0.02 eV on average (0.8% of the first layer's HSE06 gap). In 73 cases drawn at random, a wider search from another seed found a passivated form over 0.1 eV lower in r²SCAN for 21, by up to 3.44 eV (74% of its binding energy). In 69 cases, VASP's r²SCAN binding energy on the same structures differed by 0.03 eV on average (0.5%).", "notes": ["The stack was built round an H atom at this site, so a larger passivant may have less room than one that was there as the insulator grew.", "In each charge the search preferred forms in which the passivant stays as a cap on that atom. One with other bonds can be lower.", "In HSE06 the passivant isn't only a cap, as it also bonds to other atoms: in charge +2, N122; in charge 0, Al136 and Ga137. Such a charge's energies aren't those of one bond.", "At a level outside the gap of Al₀.₂₅Ga₀.₇₅N, one of the two charges would in time give its carrier to those bands. It stays at the defect here, since this thin cell's gap is wider or its own atoms hold it.", "With the passivant: The defect may have further levels in its own layer's wider gap, since a charge whose orbital lies in the bands of Al₀.₂₅Ga₀.₇₅N can't be kept on it here."], "conventions": "Edges, levels and orbitals count from each functional's own valence edge of Al₀.₂₅Ga₀.₇₅N, where that layer comes nearest to the bare defect. A built-in field makes that edge vary with depth, which moves any energy that changes the charge. A binding energy is what it takes to remove the passivant, and a reaction energy is negative where passivation gives energy off. An energy at an edge or at mid-gap has the Fermi level there in Al₀.₂₅Ga₀.₇₅N, and each defect in its lowest held charge. Atoms keep their numbers in the clean stack, added ones follow those, and z runs across the layers. Each near atom is at its periodic image nearest the defect, so a bond may cross the cell's edge. An IAO charge is an atom's charge in our DFT code's intrinsic atomic orbitals.", "band_edges_eV": {"HSE06": {"Al₀.₂₅Ga₀.₇₅N": {"valence": 0.0, "conduction": 3.72}, "amorphous SiO₂": {"valence": -0.98, "conduction": 6.49}}, "HISS": {"Al₀.₂₅Ga₀.₇₅N": {"valence": 0.0, "conduction": 4.6}, "amorphous SiO₂": {"valence": -1.25, "conduction": 7.29}}, "TASK": {"Al₀.₂₅Ga₀.₇₅N": {"valence": 0.0, "conduction": 3.68}, "amorphous SiO₂": {"valence": -0.89, "conduction": 7.61}}, "r²SCAN": {"Al₀.₂₅Ga₀.₇₅N": {"valence": 0.0, "conduction": 2.9}, "amorphous SiO₂": {"valence": -0.73, "conduction": 5.63}}, "G₀W₀ from HSE06, in the bulk crystal, on HSE06's scale, with no like correction to the defect's levels": {"known_error": "G₀W₀'s edges aren't shown to be better than the hybrids'. It has no vertex terms or vibrations, its gap of Si is 1.41 eV, or 26% over the 1.12 measured at room temperature, and a start from r²SCAN made seven crystals' gaps 6 to 15% narrower.", "Al₀.₂₅Ga₀.₇₅N": {"valence": -0.83, "conduction": 3.65}}}, "binding_energy_eV": {"against a free OH radical": {"with both in charge +1": {"HSE06": 1.32, "HISS": 1.21, "r²SCAN": 1.77}, "with both in charge 0": {"HSE06": 4.62, "HISS": 4.74, "r²SCAN": 4.75}, "at the valence edge": {"r²SCAN": 2.38}, "at mid-gap": {"HSE06": 3.4, "HISS": 3.46, "r²SCAN": 3.83}, "at the conduction edge": {"HSE06": 4.62, "HISS": 4.38, "r²SCAN": 4.75}}}, "reaction_energy_at_mid-gap_eV": {"exchanging atoms with O₂ molecules and H₂ molecules": {"HSE06": -3.01, "HISS": -3.23, "r²SCAN": -3.38}, "from H₂O, giving off 1/2 H₂": {"HSE06": -0.39, "HISS": -0.47, "r²SCAN": -0.89}}, "effect on the gap of Al₀.₂₅Ga₀.₇₅N": {"bare, it has a deep level in the gap; with the passivant, it has a deep level in the gap": ["HSE06", "HISS"], "bare, it has a deep level in the gap; with the passivant, it is neutral across the gap": ["TASK", "r²SCAN"]}, "lowest_held_charges_as_the_Fermi_level_rises_through_that_gap": {"bare": {"HSE06": ["+1", "0"], "HISS": ["+1", "0", "−1"], "TASK": ["+1", "0", "−1"], "r²SCAN": ["+1", "0"]}, "passivated": {"HSE06": ["+2", "0"], "HISS": ["+2", "0"], "TASK": ["0"], "r²SCAN": ["0"]}}, "charge_transition_levels_eV": {"bare": {"+1/0": {"HSE06": 3.08, "HISS": 3.58, "TASK": 2.51, "r²SCAN": 2.38}, "0/−1": {"HSE06": 3.74, "HISS": 4.25, "TASK": 3.61, "r²SCAN": 3.13}}, "passivated": {"+2/+1, which are never the lowest together in HSE06": {"HSE06": 0.38, "HISS": 0.79, "TASK": -0.57, "r²SCAN": -0.47}, "+2/0": {"HSE06": 0.08, "HISS": 0.42, "TASK": -0.68, "r²SCAN": -0.54}, "+1/0, which are never the lowest together in HSE06": {"HSE06": -0.22, "HISS": 0.05, "TASK": -0.79, "r²SCAN": -0.61}}}, "agreement_of_the_functionals": {"spread_of_the_binding_energy_at_mid-gap": "0.43 eV, or 13% of HSE06's binding energy", "all_give_the_reaction_with_the_elements_one_sign": true}, "bare_at_mid-gap_in_HSE06": [{"charge": "+1", "net_spin_moment_mu_B": 0, "atoms": [{"atom": "Ga138", "bonds_angstrom": {"N124": 1.867, "N122": 1.872, "N125": 1.883}, "bond_angles_degrees": [115.2, 116.6, 122.3], "iao_charge": 0.97, "iao_charge_in_the_clean_stack": 0.67}], "largest_move_of_a_host_atom_angstrom": {"within 5 Å": 0.44, "beyond": 0.12}, "localised_orbitals": [{"eV": 4.34, "spin": "both", "filling": 0.0, "share_on_the_near_atoms": 0.5, "largest_shares": {"Ga138": 0.22, "N124": 0.05, "N122": 0.05, "N125": 0.04}}], "included_correction_for_periodic_images_eV": 0.12}], "passivated_in_HSE06": [{"charge": "+2", "net_spin_moment_mu_B": 0, "atoms": [{"atom": "O267", "bonds_angstrom": {"H268": 1.055, "N122": 1.531, "Ga138": 1.941}, "bond_angles_degrees": [68.7, 101.3, 122.9], "iao_charge": -0.42}, {"atom": "H268", "bonds_angstrom": {"O267": 1.055}, "iao_charge": 0.4}, {"atom": "Ga138", "bonds_angstrom": {"N124": 1.853, "N125": 1.868, "O267": 1.941, "N122": 1.988}, "bond_angles_degrees": [45.8, 116.4, 117.8, 117.8, 118.1, 121.3], "iao_charge": 0.99, "iao_charge_in_the_clean_stack": 0.67}, {"atom": "Ga107", "bonds_angstrom": {"N91": 1.876, "N103": 1.881, "N93": 1.89}, "bond_angles_degrees": [117.3, 119.5, 120.7], "iao_charge": 0.9, "iao_charge_in_the_clean_stack": 0.85}, {"atom": "N122", "bonds_angstrom": {"O267": 1.531, "Al136": 1.94, "Ga138": 1.988, "Ga148": 2.004}, "bond_angles_degrees": [65.5, 99.3, 102.1, 113.4, 123.1, 123.4], "iao_charge": -0.57, "iao_charge_in_the_clean_stack": -0.91}], "new_bonds_angstrom": {"N122–O267": 1.53, "Ga138–O267": 1.94, "O267–H268": 1.06}, "broken_bonds_angstrom": {"Ga107–N122": 2.93}, "largest_move_of_a_host_atom_angstrom": {"within 5 Å": 0.51, "beyond": 0.14}, "included_correction_for_periodic_images_eV": 0.41}, {"charge": "+1", "net_spin_moment_mu_B": 1, "atoms": [{"atom": "O267", "bonds_angstrom": {"H268": 0.995, "Ga138": 1.862}, "bond_angles_degrees": [112.4], "iao_charge": -0.54}, {"atom": "H268", "bonds_angstrom": {"O267": 0.995}, "iao_charge": 0.4}, {"atom": "Ga138", "bonds_angstrom": {"O267": 1.862, "N124": 1.888, "N125": 1.902, "N122": 2.013}, "bond_angles_degrees": [73.0, 110.5, 112.4, 112.4, 116.7, 126.0], "iao_charge": 0.97, "iao_charge_in_the_clean_stack": 0.67}, {"atom": "N122", "bonds_angstrom": {"Al136": 1.948, "Ga148": 1.965, "Ga138": 2.013, "Ga107": 2.028}, "bond_angles_degrees": [99.1, 106.5, 108.1, 111.8, 113.3, 116.5], "iao_charge": -0.77, "iao_charge_in_the_clean_stack": -0.91}], "new_bonds_angstrom": {"Ga138–O267": 1.86, "O267–H268": 0.99}, "largest_move_of_a_host_atom_angstrom": {"within 5 Å": 0.25, "beyond": 0.08}, "hirshfeld_spins": {"O267": 0.44, "N122": 0.38}, "hyperfine_couplings_MHz": [{"atom": "Ga138", "isotope": "Ga-69", "isotropic": -191.5, "principal_values": [-204.3, -196.5, -173.7]}, {"atom": "O267", "isotope": "O-17", "isotropic": -38.5, "principal_values": [-202.8, 42.7, 44.7]}, {"atom": "Ga107", "isotope": "Ga-69", "isotropic": -59.4, "principal_values": [-79.2, -79.2, -19.8]}, {"atom": "N122", "isotope": "N-14", "isotropic": 26.2, "principal_values": [3.9, 4.1, 70.5]}], "localised_orbitals": [{"eV": 1.12, "spin": "down", "filling": 0.0, "share_on_the_near_atoms": 0.89, "largest_shares": {"O267": 0.39, "N122": 0.34}}], "included_correction_for_periodic_images_eV": 0.12}, {"charge": "0", "net_spin_moment_mu_B": 0, "atoms": [{"atom": "O267", "bonds_angstrom": {"H268": 0.97, "Ga138": 2.048, "Ga137": 2.066, "Al136": 2.168}, "bond_angles_degrees": [89.3, 91.9, 92.7, 117.4, 123.2, 131.5], "iao_charge": -0.7}, {"atom": "H268", "bonds_angstrom": {"O267": 0.97}, "iao_charge": 0.4}, {"atom": "Ga138", "bonds_angstrom": {"N122": 1.905, "N124": 1.909, "N125": 1.975, "O267": 2.048}, "bond_angles_degrees": [82.2, 85.0, 107.3, 112.9, 117.8, 150.7], "iao_charge": 0.98, "iao_charge_in_the_clean_stack": 0.67}, {"atom": "Ga150", "bonds_angstrom": {"N129": 1.899, "N135": 1.917, "N134": 1.929}, "bond_angles_degrees": [113.0, 114.0, 114.2], "iao_charge": 0.95, "iao_charge_in_the_clean_stack": 0.94}, {"atom": "O243", "bonds_angstrom": {"Si185": 1.668, "Si204": 1.679}, "bond_angles_degrees": [140.8], "iao_charge": -0.87, "iao_charge_in_the_clean_stack": -0.83}], "new_bonds_angstrom": {"Al136–O267": 2.17, "Ga137–O267": 2.07, "Ga138–O267": 2.05, "O267–H268": 0.97}, "broken_bonds_angstrom": {"Ga150–O243": 2.59}, "largest_move_of_a_host_atom_angstrom": {"within 5 Å": 0.3, "beyond": 0.27}, "included_correction_for_periodic_images_eV": 0.0, "near_atoms_angstrom": {"O267": [-0.17, -0.54, 0.11], "H268": [0.04, -0.49, 1.06], "Ga138": [0.12, 1.03, -1.17], "Ga137": [1.06, -1.7, -1.07], "N124": [1.54, -0.03, -1.88], "N122": [-1.66, 0.59, -1.69], "Al136": [-1.94, -1.21, -0.93], "O266": [1.14, 0.09, 2.45], "O151": [2.63, -0.58, 0.46], "N121": [-0.66, -2.41, -1.72], "O153": [-2.48, -2.06, 0.53], "N125": [0.57, 2.92, -1.51], "Si191": [2.68, -0.33, 2.05], "Si198": [0.13, 1.11, 3.22], "O226": [-1.39, 0.55, 3.09], "Ga140": [3.26, 0.36, -1.05], "Ga148": [-2.9, 1.95, -1.11], "Al109": [1.53, -0.07, -3.71], "Ga107": [-1.61, 0.65, -3.63], "N93": [0.2, 1.18, -4.22], "N129": [-3.73, -1.57, -1.75], "Si185": [-3.82, -1.75, 1.38], "Ga110": [0.66, 2.94, -3.58], "Ga150": [-4.17, -3.33, -1.18], "N135": [-2.84, -4.65, -1.59], "O243": [-4.66, -3.19, 1.36], "Si204": [5.26, -3.8, 1.49], "N134": [5.53, -3.89, -1.67]}}], "hydrogen's_vibrations_in_r²SCAN": {"charge": "0", "stretches_with_only_that_bond's_atoms_moving_per_cm": [{"bond": "O267–H268", "length_angstrom": 0.972, "with_H": {"harmonic": 3601, "anharmonic_fundamental": 3384}, "with_D": {"harmonic": 2621, "anharmonic_fundamental": 2507}}]}, "higher_forms_with_the_passivant": {"charge 0": {"r²SCAN": [{"eV_higher": 0.47, "net_spin_moment_mu_B": 0, "new_bonds_angstrom": {"Ga138–O267": 1.81, "O267–H268": 0.97}}]}}, "run_times": ["r²SCAN relaxation in our DFT code, 21 runs (265 to 267 atoms): 43 to 1,352 s each on 16 vCPUs (AMD EPYC, Intel Xeon, Intel Xeon 6975P-C).", "search of the defect's forms with the learned potential PET-MAD, 3 runs (265 to 267 atoms): 134 to 413 s each on 16 vCPUs (AMD EPYC, Intel Xeon).", "r²SCAN single point with a search for lower states in our DFT code, 7 runs (265 to 267 atoms): 146 to 462 s each on 16 vCPUs (AMD EPYC, Intel Xeon).", "r²SCAN rough single points on the proposed forms in our DFT code, 4 runs (265 to 267 atoms): 86 to 168 s each on 16 vCPUs (AMD EPYC).", "HSE06 relaxation in our DFT code (266 atoms): 25 s on one H100.", "HSE06 single point with a search for lower states in our DFT code (266 atoms): 35 s on one H200.", "HSE06 relaxation in our DFT code, 3 runs (265 atoms): 21 to 32 s each on one H200.", "HSE06 single point with a search for lower states in our DFT code, 6 runs (265 to 267 atoms): 672 to 1,152 s each on 32 vCPUs (AMD EPYC, Intel Xeon).", "HISS single point with a search for lower states in our DFT code, 3 runs (265 atoms): 49 to 75 s each on one H200.", "HISS single point with a search for lower states in our DFT code (266 atoms): 73 s on one H100.", "TASK single point with a search for lower states in our DFT code, 7 runs (265 to 267 atoms): 122 to 336 s each on 16 vCPUs (AMD EPYC, Intel Xeon).", "relaxations with a learned potential, and not DFT, 4 runs (267 atoms): 10 to 22 s each on one shared H100.", "r²SCAN relaxation in our DFT code, 2 runs (267 atoms): 14 to 19 s each on one H100.", "HSE06 relaxation in our DFT code, 2 runs (267 atoms): 588 to 785 s each on 16 vCPUs (Intel Xeon).", "HSE06 relaxation in our DFT code, 2 runs (267 atoms): 629 to 770 s each on 32 vCPUs (AMD EPYC).", "HISS single point with a search for lower states in our DFT code, 3 runs (267 atoms): 758 to 2,037 s each on 32 vCPUs (AMD EPYC, Intel Xeon).", "r²SCAN displacements of hydrogen in our DFT code (267 atoms): 409 s on 16 vCPUs (Intel Xeon 6975P-C)."]}